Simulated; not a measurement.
{"property": "binding of a point defect to a dislocation", "host": "Si", "host_structure": "diamond-cubic", "dislocation": "Frank partial of vacancy type", "burgers_vector": "1/3⟨111⟩, 3.14 Å long", "line": "⟨110⟩", "fault_plane": "{111}", "form": "5/7 ring, with every atom fourfold (rings as seen along the line), which in r²SCAN lies 0.07 eV/Å above the lowest form found", "defect": "Te in place of Si", "series": ["Substitutes for Si, and its vacancy, at the Frank partial of vacancy type in Si, by defect", "Te in place of Si at the dislocations of Si, by dislocation", "Substitutional Te at the Frank partial of vacancy type in diamond-cubic elements, by host"], "definition": "The defect's energy in the perfect crystal less that at its best place found at the core, each over the same cell without it, so that a positive value means attraction. The defect is defined by the atoms added and removed, and may take any shape. The main value has the Fermi level at the middle of each method's own gap, and on each side the charge that HSE06 makes stable there, among those found. The cores' own bands keep their filling.", "cell": "A periodic cell of 616 atoms, 15.4 Å long along the line, has two straight dislocations of opposite sign, joined by a ribbon of intrinsic stacking fault. Each lies 16 Å from the nearest other, and the cell was strained to cancel its mean stress, except along the line. One dislocation takes the defect.", "method": "Plane-wave PAW DFT in our DFT code, at 0 K, with no vibrations or spin–orbit coupling. Every run has a cutoff of 330 eV (the middle of its fade, and below the program's default for many elements) and Gaussian smearing of 0.01 eV. r²SCAN relaxed the structures, at its own lattice. The values in HSE06 and a dielectric-dependent r²SCAN hybrid (8.5% exact exchange, which is 1/ε∞ in r²SCAN) are single points on those. Each supercell's energy follows our DFT code's search for lower electronic states, magnetic ones included. The reference is a perfect supercell of 576 atoms with the same length along the line. Forces are under 0.02 eV/Å, at the k-point (¼, ¼, ¼). Charged cells have Kumagai and Oba's correction, with r²SCAN's static permittivity (a mean of 11.7), and the two cells are aligned by the potential at the atoms farthest from the cores. A charge counts only where our own test finds its carriers bound to the defect, and not spread through the cell or along a core. A carrier that only a hybrid's own relaxation would trap is missed.", "search": "At the core the learned potential PET-MAD made 65 relaxations, from unlike sites and from random leaps. At each charge of the main search another learned potential relaxed 45 starts. DFT relaxed 16 structures: the lowest of those and some sites picked for their strain or bonding, and at other charges its own lowest and some with a bond opened. The perfect crystal was searched likewise, with 6 in DFT.", "known_errors": "This kind of calculation missed its small check against measurements. In Si, r²SCAN binds neutral O 44% and neutral B 90% more strongly than measured, and neutral Au 53% more weakly, though measurements average over sites. A weaker check of sites, mostly against images of nitride alloys, passed with 9 of 10: in eight cases in GaN, AlN and diamond (four from one experiment) r²SCAN puts the solute on the observed side of the core, as its size alone would, and in GaN it picks the dislocation that gathers more Al, but not the one that gathers more Mg. Binding energies in other hosts, and the charge levels, are unchecked. In 15 repeats, a cell with 1.8 times the atoms changed r²SCAN's binding by 0.025 eV (3%) on average, and by up to 0.08 eV (20%) for a charged dopant in GaAs. In 5, a longer line changed it by 0.016 eV (1%) on average. In 29 random cases, two searches from different seeds, one twice as wide and neither with exchanges of atoms, gave main values within 0.05 eV in 25. For a vacancy and an interstitial in SiC they differed by 0.6 and 0.7 eV (19 and 66%). In 6 cases the energy at some charge differed by over 0.1 eV, so the other charges and the levels are less sure. On 67 bindings in 14 semiconductors, r²SCAN in VASP differed by 0.024 eV (2%) on average, and at most by 0.18 eV (43%), for Cu in InP. That leaves out five in which VASP ended in another spin state, and those in which it gave no value. In 58 tests of r²SCAN, PBEsol and RPBE on small cells, these settings gave forces within 0.5% of those at 600 eV with the default cores.", "charge": {"at_the_core": 0, "in_the_perfect_crystal": 2}, "binding_energy_eV": {"r²SCAN": 1.36, "HSE06": 1.22, "dielectric-dependent r²SCAN hybrid": 1.31}, "agreement": "All find attraction. They span 0.14 eV, or 11% of their mean size.", "by_charge": {"+2": {"r²SCAN at the core": "4 Si at 2.63–2.86 Å, 0.0 μB", "r²SCAN in the perfect crystal": "4 Si at 2.63 Å, 0.0 μB", "binding_eV": {"r²SCAN": 0.63, "HSE06": 0.55}}, "+1": {"r²SCAN at the core": "4 Si at 2.62–3.17 Å, 1.0 μB", "r²SCAN in the perfect crystal": "4 Si at 2.65–2.66 Å, 1.0 μB", "binding_eV": {"r²SCAN": 1.04, "HSE06": 1.05}}, "0": {"r²SCAN at the core": "4 Si at 2.56–2.99 Å, 0.0 μB", "r²SCAN in the perfect crystal": "4 Si at 2.67 Å, 0.0 μB", "binding_eV": {"r²SCAN": 1.68, "HSE06": 1.86}}, "−2": {"r²SCAN at the core": "leaves electrons in a band", "r²SCAN in the perfect crystal": "leaves electrons in a band"}}, "charge_levels": {"about": "Transitions between the charges that count, in eV above the perfect crystal's valence edge, so with no shallow, hydrogen-like ones. HSE06 has only the charges that r²SCAN makes stable, or nearly so, in or near its gap, at the core or in the crystal. The core's are given only within the window in which the clean core stays neutral, as judged by the clean array's bands and by opening a bond to trap two carriers.", "r²SCAN": {"crystal's_gap": 0.77, "in_the_perfect_crystal": {"+2/+1": 0.42, "+1/0": 0.67}, "window": [0.15, 0.54], "at_the_core": "none found", "binding_eV_with_the_Fermi_level_at_the_window's_ends": [0.89, 1.55]}, "HSE06": {"crystal's_gap": 1.15, "in_the_perfect_crystal": {"+2/+1": 0.76, "+1/0": 1.02}, "window": [0.17, 0.92], "at_the_core": {"+2/0": 0.24}, "binding_eV_with_the_Fermi_level_at_the_window's_ends": [0.55, 1.76]}}, "by_place": {"about": "r²SCAN's binding at each unlike place that it relaxed, with the charge 0 there and in the perfect crystal. It leaves out 1 where the defect didn't hold that charge or the other dislocation changed, which may be lower.", "columns": ["x from the core's middle (Å)", "y", "the clean site's volume (% over the crystal's)", "nearest atoms", "binding (eV)"], "rows": [[1.9, -1.4, 5.8, "4 Si at 2.56–2.99 Å", 1.68], [1.4, -3.3, 7.9, "4 Si at 2.61–2.85 Å", 1.32], [2.6, 2.6, 9.8, "4 Si at 2.63–3.02 Å", 1.25], [-0.2, -0.1, -3.4, "5 Si at 2.57–3.11 Å", 1.13], [-3.2, 1.0, -10.0, "4 Si at 2.52–2.60 Å", 0.22]]}, "structures_in_r²SCAN": {"about": "Of the main states. Atoms are given in Å from the guest, with z along the line, and at the core y normal to {111}. The crystal's nearest neighbours are 2.36 Å apart. A Löwdin charge depends on its basis, and suits only a comparison of the two places.", "clean_core": {"period_ang": 3.85, "in_7.70_ang_of_line": {"rings_of_3_4_5_or_7_atoms": {"5": 4, "7": 6}, "atoms_without_their_four_usual_neighbours": {}}, "shortest_and_longest_bonds_ang": {"Si–Si": [2.26, 2.56]}, "least_and_greatest_bond_angle_deg": [85, 134]}, "at_the_core": {"ang_from_the_core's_middle": 2.4, "side": "away from the extra half-plane (stretched)", "clean_site's_Voronoi_volume_percent_over_the_crystal's": 5.8, "clean_site's_neighbours": {"Si": 4}, "electron's_potential_energy_at_the_clean_site_over_the_far_atoms'_eV": -0.27, "nearest_atoms": "4 Si at 2.56–2.99 Å", "ang_off_its_site": 0.65, "host_atoms_that_moved_over_0.3_bonds": 0, "Lowdin_charge_e": 0.07, "moment_added_to_the_cell_muB": 0.0, "atoms": ["Te 0.00 0.00 0.00", "Si -0.30 -2.54 0.03", "Si 1.01 1.48 1.90", "Si 0.39 1.70 -2.40", "Si -1.96 1.51 -1.67", "Si -2.15 1.26 2.41", "Si 2.74 0.74 -2.11", "Si -0.21 0.41 3.55", "Si 0.79 -2.84 -2.03", "Si -2.63 2.50 0.37", "Si 0.91 -2.95 1.95", "Si 3.18 0.66 1.78", "Si 2.92 -1.72 -2.02", "Si 3.02 -1.79 1.83", "Si -3.57 -0.37 -1.77"]}, "in_the_perfect_crystal": {"nearest_atoms": "4 Si at 2.63 Å", "ang_off_its_site": 0.0, "host_atoms_that_moved_over_0.3_bonds": 0, "Lowdin_charge_e": 0.43, "moment_added_to_the_cell_muB": 0.0, "charge_correction_eV": 0.26, "atoms": ["Te 0.00 0.00 0.00", "Si 1.24 -0.88 2.14", "Si 1.24 -0.88 -2.14", "Si 0.00 2.63 0.00", "Si -2.48 -0.88 0.00", "Si -0.02 0.02 -3.91", "Si -0.02 0.02 3.91", "Si 3.40 0.02 -1.93", "Si 3.40 0.02 1.93", "Si 2.28 3.18 0.00", "Si -3.38 0.02 1.97", "Si -3.38 0.02 -1.97", "Si -1.14 3.18 -1.97", "Si 1.12 -3.21 1.93", "Si 1.12 -3.21 -1.93", "Si -1.14 3.18 1.97", "Si -2.24 -3.21 0.00"]}}, "run_times": ["r²SCAN relaxation of the host alone in the dipole's cell, with a search for lower electronic states, in our DFT code (616 atoms): 462 s on 32 vCPUs (AMD EPYC).", "a search of a defect's sites and shapes, with the learned potential PET-MAD, 2 runs (576 to 616 atoms): 189 to 354 s each on 16 vCPUs (AMD EPYC).", "r²SCAN relaxation of the defect in the dipole's cell, with a search for lower electronic states, in our DFT code, 16 runs (616 atoms): 33 to 135 s each on one H100.", "relaxations with a learned potential, and not DFT, 8 runs (576 to 616 atoms): 3 to 13 s each on one shared H100.", "r²SCAN relaxation of the host after the guest has left, in the dipole's cell, with a search for lower electronic states, in our DFT code (616 atoms): 36 s on one H100.", "HSE06 single point of the defect in the dipole's cell, with a search for lower electronic states, in our DFT code, 3 runs (616 atoms): 57 to 58 s each on one H100.", "HSE06 single point of the host alone in the dipole's cell, with a search for lower electronic states, in our DFT code (616 atoms): 51 s on one H200.", "r²SCAN relaxation of carriers that the clean core traps, in the dipole's cell, with a search for lower electronic states, in our DFT code, 2 runs (616 atoms): 401 to 707 s each on 32 vCPUs (AMD EPYC).", "dielectric-dependent r²SCAN hybrid single point of the defect in the dipole's cell, with a search for lower electronic states, in our DFT code (616 atoms): 79 s on one H100.", "dielectric-dependent r²SCAN hybrid single point of the host alone in the dipole's cell, with a search for lower electronic states, in our DFT code (616 atoms): 67 s on one H200.", "r²SCAN relaxation of the host alone in the perfect supercell, with a search for lower electronic states, in our DFT code (576 atoms): 321 s on 32 vCPUs (AMD EPYC).", "r²SCAN relaxation of the defect in the perfect supercell, with a search for lower electronic states, in our DFT code, 6 runs (576 atoms): 28 to 78 s each on one H100.", "HSE06 single point of the defect in the perfect supercell, with a search for lower electronic states, in our DFT code, 3 runs (576 atoms): 50 to 53 s each on one H100.", "HSE06 single point of the host alone in the perfect supercell, with a search for lower electronic states, in our DFT code (576 atoms): 47 s on one H100.", "dielectric-dependent r²SCAN hybrid single point of the defect in the perfect supercell, with a search for lower electronic states, in our DFT code (576 atoms): 67 s on one H100.", "dielectric-dependent r²SCAN hybrid single point of the host alone in the perfect supercell, with a search for lower electronic states, in our DFT code (576 atoms): 56 s on one H200."]}